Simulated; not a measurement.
{"formula": "Gd2SCl4", "space_group": "C2/c", "property": "lattice thermal conductivity", "of": {"temperature_K": 600}, "method": {"name": "the phonons' Boltzmann equation with three-phonon, four-phonon and isotope scattering but none by spins, and wave-like tunnelling between branches, on forces from r²SCAN", "program": "The DFT code, phono3py 4.13 and FourPhonon 1.3, with our own scripts for the force constants", "known_error": "In our tests near 300 K, some in PBEsol, crystals that were too anharmonic for this method or had imaginary modes came out at 0.3 to 4 times the measured value."}, "notes": ["The crystal is taken as perfectly ordered, and any mixing of its elements on one kind of site, as in a solid solution, would usually lower the conductivity, and greatly if their masses differ widely.", "The forces are those of the antiferromagnetic state that was calculated, at 0 K. Heat that the spins carry is left out, and so is their scattering of phonons. That scattering would lower the lattice's part, above all where the spins are disordered. In our test at 300 K, MnF₂, MnO and MnTe, and NiO and Fe₂O₃ with a U, came out at 0.7 to 1.4 times their measured conductivities, but Cr₂O₃ at 3.4 times.", "An element's sites are numbered in the order in which the structure lists them.", "Wavevectors q are in the reciprocal axes of the conventional cell.", "The remaining notes are on the crystal's structure and ground state.", "The gap of a halide in r²SCAN is typically 25 to 35% too narrow, by our tests.", "r²SCAN can choose the wrong magnetic order, or give one to a crystal that really has none."], "caution": "Some of these results are doubtful; see the notes after them.", "structure": {"cell": {"a": 15.255, "b": 6.374, "c": 6.949, "beta": 98.03}, "sites": [["Gd", "8f", 0.1076, 0.2055, 0.0777], ["S", "4e", 0, 0.9358, 0.25], ["Cl", "8f", 0.0899, 0.3992, 0.4222], ["Cl", "8f", 0.2191, 0.0809, 0.8192]], "relaxed_in": "r²SCAN", "starting_structure": "a calculated one from the Materials Project"}, "values": {"conductivity_W_per_m_K": null}, "ground_state": {"method": "r²SCAN", "program": "dft", "energy_above_hull_meV_per_atom": 2, "magnetic_order": "antiferromagnetic", "kind_of_order_is_decided_in_this_method": false}, "notes_on_the_results": {"notes": ["The conductivity isn't settled, since at 600 K the calculated widths of its phonons are on average 8.9% of their frequencies, and we trust this perturbation theory only up to 8%. The fitted force constants give no imaginary phonon.", "The solution itself came to 0.64 W/(m K), as a mean over directions. That and the figures below may be far off, and count as no values. In our tests, crystals that were too anharmonic mostly came out at 0.4 to 0.9 times their measured conductivities, but CuI at 4 times. The force constants were fitted to the forces in 100 randomly displaced supercells, with Born charges found by perturbation theory with PBEsol, on the crystal as relaxed in that.", "By direction, the solution came to 0.52 W/(m K) along a, 0.57 along b and 0.81 along c.", "The heat capacity is 1.71 MJ/(m³ K). In displacements as large as classical thermal motion's, the cubic forces are 25% of the harmonic ones. The strongest bonds set that figure, which says little of a loosely held atom. Over all the modes, most of which carry little heat, the phonons' widths are on average 8.9% of their frequencies. Four-phonon collisions make 25% of the scattering of those that carry the heat.", "Half of the heat is carried by phonons below 35 cm⁻¹, and nine tenths below 128, in a spectrum that reaches 317. Half is carried by free paths of over 6.5 nm, in modes that hold 0.54% of the heat capacity. Half is carried by phonons that are faster than 2.2 km/s, and half by those that live longer than 2.6 ps. These medians follow whichever modes still carry the heat, so more scattering can raise them.", "By frequency, in steps of 25 cm⁻¹ from zero, the shares of the heat are 35, 33, 10, 7, 4, 2, 2, 1 and 2%, with 4% above 225. By branch, counted from the lowest at each wavevector, the first 6 carry 16, 31, 25, 3, 1 and 2%, and the other 36 together 23%.", "These are the 8 modes with the largest shares of the heat on this mesh of 486 wavevectors, each with its number of equivalent wavevectors, its frequency, speed and lifetime, and their joint share: branch 3 at q = (0, 0, 1/9), ×2, 24 cm⁻¹, 4.3 km/s, 20 ps, 8.0%; branch 3 at q = (0, 1/9, 0), ×2, 23 cm⁻¹, 3.9 km/s, 13 ps, 4.4%; branch 3 at q = (0, 1/9, 1/9), ×4, 36 cm⁻¹, 4.3 km/s, 4.6 ps, 3.5%; branch 2 at q = (0, 0, 1/9), ×2, 16 cm⁻¹, 2.9 km/s, 16 ps, 2.7%; branch 2 at q = (0, 1/9, 0), ×2, 17 cm⁻¹, 2.9 km/s, 13 ps, 2.5%; branch 1 at q = (0, 0, 1/9), ×2, 13 cm⁻¹, 2.5 km/s, 18 ps, 2.3%; branch 2 at q = (1/3, 0, 0), ×2, 17 cm⁻¹, 2.5 km/s, 12 ps, 2.2%; branch 2 at q = (1/3, 1/9, 0), ×4, 23 cm⁻¹, 2.8 km/s, 5.5 ps, 2.0%. The modes nearest Γ also stand for the longer waves that the mesh misses, so their shares, and those of the lowest frequencies, depend on the mesh. The four-phonon rates are sampled at random, so the lifetime and share of a mode that is scattered mostly that way can be far off.", "It would be 23% higher without four-phonon scattering, the same with one isotope of each element, and the same by relaxation times, which treat every collision as resisting the flow. Tunnelling between modes gives 42% of it, or 0.27 W/(m K), which is left out of the shares of the heat above. Our own correction for the longest sound waves, which phono3py's mesh samples poorly, gives 9% of the conductivity. In grains of 100 nm, whose walls scatter every phonon, it is 0.59 W/(m K), or 92% as much. That includes 0.27 W/(m K) of tunnelling, which was calculated again with the walls' scattering added to the modes' widths. Of the heat in those grains, tunnelling aside, half is carried below 38 cm⁻¹ and nine tenths below 147, and the lowest three branches carry 68%. With tunnelling, the conductivity within such a grain is 0.50 W/(m K) along a, 0.53 along b and 0.72 along c. Tunnelling isn't calculated again for the mean values without four-phonon scattering and with one isotope of each element, but is held at 0.27 W/(m K).", "By the fitted force constants, the lowest optical mode at Γ is 52 cm⁻¹, with 85% of its kinetic energy on Gd and 15% on Cl (11% on Cl1); and the lowest mode of the waves that double the cell, at the zone-boundary point q = (1, 0, 0), is 31 cm⁻¹, with 64% of its kinetic energy on Gd and 36% on Cl (27% on Cl2). Under 40 cm⁻¹ the fit can be off by tens of cm⁻¹, and can hide a weak instability. A mode can be low because its atoms are heavy, so these shares needn't show which atom is held most loosely.", "At 600 K its phonons are strongly damped. Heat then also shifts their frequencies, which is left out, and can change the value by a third or more.", "A separate calculation of its harmonic spectrum, by frozen waves, found no imaginary mode at its own wavevectors.", "The remaining notes are on the crystal's structure and ground state.", "Learned potentials relaxed some other structures of this formula and put them higher, and DFT didn't calculate them, so one may still be lower.", "The magnetic order is undecided, since the lowest states are too close to rank with confidence."]}, "run_times": {"this_property": ["Drawing of randomly displaced supercells: 2 s on 4 vCPUs (AMD EPYC).", "r²SCAN single point, 104 runs (spin-polarised): from 12 s (42 atoms, 4 k-points) to 58 s (70 atoms, 2×2×2 k-mesh) on 16 vCPUs, summing to 47 min.", "PBEsol single point (14 atoms, 36 k-points, spin-polarised): 20 s on 4 vCPUs (AMD EPYC).", "PBEsol single point (14 atoms, 120 k-points, spin-polarised): 13 s on 16 vCPUs (AMD EPYC).", "PBEsol relaxation (14 atoms, 36 k-points, spin-polarised, 6 steps): 16 s on 16 vCPUs (AMD EPYC).", "PBEsol single point with band energies, 2 runs (14 atoms, 120 k-points, spin-polarised): 16 s (bands at 15 k-points) and 29 s (bands at 79 k-points) on 16 vCPUs (AMD EPYC).", "PBEsol DFPT permittivity and Born charges with their ground state (14 atoms, 50 k-points, further k-points of its own for the field's response, spin-polarised): 65 s on 16 vCPUs (Intel Xeon).", "phono3py and FourPhonon, phonon Boltzmann transport with three-phonon scattering and randomly sampled four-phonon processes, after a fit of force constants to given forces (14 atoms, 486 three-phonon q-points): 5.1 min on 16 vCPUs (AMD EPYC).", "Together these used 14 vCPU-hours."]}}